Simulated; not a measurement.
{"formula": "K2Na3I5", "space_group": "C2/m", "property": "Bader charges", "method": {"name": "r²SCAN+rVV10, with Bader's analysis of the density", "program": "our DFT code", "known_error": "In our tests on over 100 crystals, our DFT code's and VASP's mean charges of an element differed by 0.01 e in the median, and by about 0.3 e at most, in perchlorates, where our DFT code's match a calculation with all the electrons."}, "notes": ["A Bader charge is not an oxidation state: in a salt it's usually smaller, and in an alloy it also counts how the atoms share the space.", "Our own script averages the atoms' charges, and gives any maximum of the density on a bond between two like atoms of a non-metal or metalloid to those atoms.", "The values leave out spin–orbit coupling.", "The remaining notes are on the crystal's structure and ground state.", "The gap of a halide in r²SCAN+rVV10 is typically 25 to 35% too narrow, by our tests.", "With spin–orbit coupling a gap in r²SCAN+rVV10 is usually too narrow, so it needn't be nearer the real one than the gap without."], "structure": {"cell": {"a": 16.7, "b": 4.623, "c": 11.97, "beta": 125.36}, "sites": [["K", "4i", 0.1702, 0, 0.7667], ["Na", "2a", 0, 0, 0], ["Na", "4i", 0.387, 0, 0.6275], ["I", "2d", 0, 0.5, 0.5], ["I", "4i", 0.1972, 0, 0.3048], ["I", "4i", 0.4056, 0, 0.0817]], "relaxed_in": "r²SCAN+rVV10", "starting_structure": "a calculated one from the Alexandria database"}, "values": {"mean_charges_e": {"K": 0.84, "Na": 0.86, "I": -0.85}, "mean_basin_volumes_Å3": {"K": 23.3, "Na": 10.5, "I": 59.0}}, "ground_state": {"method": "r²SCAN+rVV10", "program": "our DFT code", "energy_above_hull_meV_per_atom": 33, "magnetic_order": "none"}, "run_times": {"this_property": ["Our DFT code, r²SCAN+rVV10 single point with Bader charges (10 atoms, 108 k-points): 8 s on 16 vCPUs (AMD EPYC)."]}}